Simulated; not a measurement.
{"formula": "Ag2CuPuCl8", "space_group": "P-1", "property": "band gap", "method": {"name": "HSE06, without phonons or spin–orbit coupling", "program": "dft", "known_error": "We have no test on such magnets, and in our tests on four magnetic dioxides of actinides HSE06 missed the measured gap by 0.3 eV on average."}, "notes": ["Whether the gap is direct is judged in the zone of the magnetic cell, which is twice as large as the crystal's primitive cell and folds its bands.", "HSE06 can hold up moments and open a false gap in a compound of more than divalent copper that is really a metal.", "Spin–orbit coupling, which is left out, splits a partly filled f shell, and may change this gap markedly.", "The remaining notes are on the crystal's structure and ground state.", "r²SCAN binds monovalent Cu in halides too weakly against divalent Cu and the metal, by 0.3 to 0.5 eV for each Cu atom in our tests against measurement. So it makes the real CuCl, CuBr and CuI unstable, and halides with less Cu too stable.", "A partly filled 5f shell has several states in r²SCAN, and a calculation can end in one that is up to 0.1 eV per atom above the lowest, with another gap and another ranking of the magnetic orders.", "r²SCAN puts the filled 5f levels of plutonium too high and the empty ones too low, so the real gap may be much wider than r²SCAN's, as it was by 1.5 to 2 eV in our tests of three dioxides.", "r²SCAN+rVV10 can choose the wrong magnetic order, or give one to a crystal that really has none."], "caution": "The crystal's structure or ground state is in some doubt; see the notes after the results.", "structure": {"cell": {"a": 6.01, "b": 6.264, "c": 7.648, "alpha": 87.6, "beta": 88.49, "gamma": 86.19}, "sites": [["Ag", "2i", 0.5036, 0.5117, 0.225], ["Cu", "1a", 0, 0, 0], ["Pu", "1b", 0, 0, 0.5], ["Cl", "2i", 0.2135, 0.15, 0.7677], ["Cl", "2i", 0.2566, 0.1547, 0.2562], ["Cl", "2i", 0.2295, 0.6907, -0.0013], ["Cl", "2i", 0.2565, 0.6503, 0.502]], "relaxed_in": "r²SCAN+rVV10", "starting_structure": "a calculated one from the Alexandria database"}, "values": {"band_gap_eV": 1.37, "gap_type": "direct", "least_direct_gap_eV": 1.37, "band_gap_with_spin_orbit_eV": null}, "ground_state": {"method": "r²SCAN+rVV10", "program": "dft", "energy_above_hull_meV_per_atom": 35, "band_gap_eV": 0.39, "band_gap_with_spin_orbit_eV": 0.5, "magnetic_order": "antiferromagnetic"}, "notes_on_the_results": {"notes": ["HSE06 with spin–orbit coupling isn't set up here for magnets. The change that the coupling makes in r²SCAN+rVV10 would leave a gap of 1.48 eV, but what it does to this partly filled shell there needn't hold in HSE06.", "The remaining notes are on the crystal's structure and ground state.", "The crystal's relaxation moved far from the starting structure.", "The ground state's moments on plutonium are the spins alone, without the orbital moments that spin–orbit coupling brings. The real moments on plutonium, and their order, may be quite different, or they may vanish."]}, "run_times": {"this_property": ["HSE06 single point with band energies, 2 runs (24 atoms, 18 k-points, bands at 6 k-points, spin-polarised): 28 to 37 min each on 32 vCPUs (Intel Xeon).", "PBEsol+U single point, 2 runs (24 atoms, 4 k-points, spin-polarised): 34 s to 1.7 min each on 4 vCPUs (Intel Xeon).", "PBEsol+U search for the lowest filling of the orbitals (24 atoms, 4 k-points, spin-polarised, light settings): 3.5 min on 4 vCPUs (Intel Xeon).", "Together these used 35 vCPU-hours."]}}